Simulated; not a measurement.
{"material": "amorphous SiO₂/largely crystalline HfO₂ with an oxide layer of 50% In and 50% Li, at 3.6×10¹⁴ cations/cm²", "family": "thinner and thicker dipole layers between amorphous silica and largely crystalline hafnia", "design": {"dopant": "Li", "codopant": "In", "share": 50, "cations": 4}, "added_cations_1e14_per_cm2": {"In": 1.81, "Li": 1.81}, "method": "Learned potentials made this structure. NEP89 quenched the two films, and PET-MAD relaxed them, and then, with every mass set to 25 u, melted the middle of the stack at 5000 K, held it at 3200 K for 4.5 ps, cooled it to 1400 K in 9 ps and then to 100 K, and relaxed it. r²SCAN at 500 eV (PAW, Γ point, dipole correction) then relaxed it for up to 12 steps, towards 0.12 eV/Å. Atoms tagged 0 stayed where the potentials put them, and those tagged 2 moved as one body. The undoped stacks' and crystalline oxides' values were calculated beforehand in the DFT code, with the same PAW files. A threshold shift is the vacuum step of a blank, which is the same stack with a layer of HfO₂, less this stack's. The blank's layer has as many cations as this one. What HSE06 adds to the blank is taken from a blank with eight. No cell was tested for whether bonds still join the silica to the hafnia.", "check_against_measurements": "At this dose the method failed its check. With La, Al and Y, mean shifts from the blank were 0.165 V off, where predicting no shift gives 0.166, though the three came out in the measured order. From the stack with no layer, which wasn't the check's zero, they were 0.05 V off. The measured values were interpolated or scaled from other doses, and the other elements and quantities are unchecked at this one. No measured shift was compared for In. No measured shift was compared for Li.", "limits": "There is no silicon channel, gate metal or fixed charge, and the layer was put at the interface by hand. The potentials have no explicit long-range electrostatics. PET-MAD's energies favour large dipoles more than r²SCAN's do, so it probably exaggerates differences between layers. The slab's free faces can set its gap. The melt's height is fixed by an assumed volume for each oxide, which the added thickness mostly repeats.", "note": "This is one small glass. Its step scatters from glass to glass by 0.6 to 1.2 V, depending on the layer, so only the mean of many is a prediction. A state's shares are as the DFT code divides it among the atoms, and another division would give other shares.", "zero_of_the_shifts": "The blank only adds HfO₂ to HfO₂, which should shift nothing, yet its vacuum step lies 0.21 ± 0.05 V from that of the stack with no layer, for an unknown cause. So the zero of these shifts is unsure by about that much, and those from the blank were mostly more negative than the measured ones.", "threshold_shift_of_all_cells_V": {"mean": -0.477, "standard_error": 0.083, "cells": 128, "mean_from_the_stack_with_no_layer": -0.264}, "r2SCAN": {"vacuum_step_hafnia_less_silica_eV": -1.648, "slab_gap_eV": 3.53, "highest_filled_state_shares": {"O": 0.93, "Si": 0.04, "Hf": 0.0, "In": 0.0, "Li": 0.03}, "lowest_empty_state_shares": {"O": 0.53, "Si": 0.03, "Hf": 0.25, "In": 0.19, "Li": 0.0}, "threshold_shift_V": -0.218, "largest_force_left_eV_per_angstrom": 0.09, "dopants": {"In": {"effective_coordination_number": 5.0, "oxygen_bond_angstrom": 2.144, "share_of_its_oxygens_on_Si": 0.36, "share_of_its_oxygens_on_Hf": 0.73}, "Li": {"effective_coordination_number": 2.35, "oxygen_bond_angstrom": 1.896, "share_of_its_oxygens_on_Si": 1.0, "share_of_its_oxygens_on_Hf": 0.0}}, "Si_O_Si_bridges": 42, "oxygens_on_one_Si": 12, "O_O_bonds": 0}, "structure_from_the_learned_potentials": {"cell_angstrom": [10.5, 10.5, 28.0], "elements": "O Si O O Si Si O O O O O Si O Si O Si O O Si O O O O Si Si O Si O Si O Si O O O Si Si O O Si O O O Si O Si O Si Si Si O O O Si Si O O O Si O O O O O O O Si O O O O O O O O O Hf Hf O O O O O O O O Hf O O O O O O O Hf O O O O O O Hf Hf O O O O Hf O Hf Hf O O O Hf Hf O O O O Hf O O O Hf O Hf O O O Hf Hf Hf O Hf O Hf O Hf Hf Hf Hf O O Hf In Li Li In O O O O", "tags": "10000011001001100010110110111100101010111001000100110000111000100000101021221112222212211222121221111221111112211112122111212222222222111122111111111111", "positions_angstrom": [[8.376, 9.501, 9.922], [5.124, 1.172, 6.519], [5.323, 3.706, 8.857], [8.865, 1.651, 6.222], [7.66, 2.62, 6.741], [10.136, 1.412, 7.192], [7.627, 1.505, 12.683], [3.798, 0.336, 10.618], [8.237, 4.099, 6.488], [4.528, 6.225, 8.863], [0.341, 8.425, 12.558], [8.641, 9.618, 8.349], [7.549, 8.554, 5.497], [3.416, 0.872, 12.088], [2.665, 2.272, 11.889], [0.167, 6.698, 8.883], [8.772, 8.165, 7.647], [3.753, 8.69, 9.324], [2.826, 9.954, 9.677], [9.89, 0.076, 8.07], [10.189, 3.694, 10.972], [4.922, 1.099, 12.758], [0.75, 8.021, 8.087], [9.815, 7.39, 11.815], [3.477, 0.026, 15.718], [2.434, 0.303, 8.383], [7.31, 8.722, 10.868], [8.246, 7.838, 11.853], [3.066, 3.863, 11.923], [3.313, 4.312, 10.315], [5.025, 7.752, 8.908], [9.002, 6.321, 5.678], [6.217, 1.797, 10.558], [10.246, 2.674, 8.221], [1.007, 9.842, 12.073], [6.013, 2.256, 9.054], [6.562, 1.629, 15.139], [3.163, 4.462, 7.46], [0.067, 4.443, 12.31], [4.296, 3.989, 12.976], [6.476, 9.83, 11.682], [3.552, 1.296, 6.139], [1.809, 5.321, 7.157], [2.426, 10.288, 12.788], [9.44, 5.14, 6.707], [1.423, 5.681, 8.71], [2.34, 0.419, 6.773], [9.253, 4.688, 15.01], [8.935, 7.883, 6.038], [7.305, 10.165, 7.624], [1.457, 9.661, 10.508], [9.863, 3.876, 13.707], [4.047, 4.688, 8.852], [1.264, 8.144, 6.538], [5.156, 1.198, 8.157], [0.493, 4.634, 6.437], [6.239, 7.874, 9.993], [6.372, 0.922, 11.92], [10.397, 0.456, 12.401], [9.471, 5.82, 8.184], [0.996, 1.225, 6.367], [10.416, 8.448, 5.634], [10.002, 5.958, 12.425], [2.024, 6.709, 6.291], [6.22, 2.295, 6.029], [6.49, 9.203, 6.576], [7.465, 2.416, 8.345], [5.609, 8.139, 7.432], [10.256, 7.267, 10.277], [2.268, 9.375, 6.25], [1.711, 4.587, 12.451], [5.518, 10.246, 5.841], [4.431, 5.076, 22.453], [0.121, 9.643, 16.421], [6.916, 10.324, 20.685], [8.39, 3.325, 22.072], [1.86, 8.522, 16.971], [5.86, 8.323, 18.938], [8.166, 5.369, 18.164], [1.666, 3.322, 20.686], [4.433, 8.574, 22.449], [6.913, 3.326, 20.69], [9.638, 3.333, 20.485], [4.434, 1.575, 22.45], [2.982, 6.748, 16.817], [5.801, 5.076, 20.98], [4.391, 10.327, 20.493], [4.794, 0.101, 16.717], [10.381, 1.621, 15.213], [1.666, 6.822, 20.689], [1.991, 1.57, 22.5], [9.686, 1.577, 22.438], [7.921, 0.146, 17.683], [0.552, 5.072, 20.971], [6.105, 6.628, 17.058], [7.245, 8.576, 22.501], [1.99, 5.069, 22.501], [10.499, 1.601, 18.221], [3.046, 9.061, 15.311], [3.009, 5.199, 18.682], [3.914, 3.457, 18.409], [0.555, 8.571, 20.969], [4.387, 6.827, 20.494], [2.776, 1.838, 18.754], [0.609, 8.76, 18.822], [2.297, 3.555, 16.776], [3.818, 0.177, 18.58], [5.528, 4.987, 18.858], [7.475, 7.159, 18.498], [0.556, 1.571, 20.968], [7.246, 1.574, 22.5], [5.386, 1.553, 18.821], [8.673, 8.252, 17.448], [9.737, 10.113, 18.186], [6.676, 4.618, 16.948], [1.991, 8.573, 22.5], [2.327, 0.197, 16.98], [6.915, 6.824, 20.69], [1.668, 10.322, 20.683], [9.129, 0.862, 13.85], [9.115, 6.305, 14.878], [7.709, 4.272, 15.3], [9.684, 5.077, 22.446], [6.555, 1.33, 17.073], [9.686, 8.573, 22.441], [8.392, 6.823, 22.073], [4.386, 3.33, 20.495], [9.638, 6.826, 20.484], [7.244, 5.074, 22.503], [3.136, 3.321, 22.079], [8.392, 10.323, 22.07], [5.803, 1.574, 20.978], [9.642, 10.325, 20.484], [3.138, 10.321, 22.076], [0.574, 7.061, 16.388], [1.456, 5.354, 17.221], [5.055, 3.386, 16.641], [4.335, 6.842, 18.323], [3.138, 6.821, 22.079], [5.804, 8.575, 20.978], [1.205, 1.893, 16.58], [7.579, 2.928, 17.718], [0.414, 4.971, 18.844], [9.445, 8.1, 15.607], [9.394, 3.622, 18.357], [9.085, 2.96, 9.643], [0.856, 3.439, 9.514], [4.925, 2.671, 14.451], [10.237, 4.263, 16.307], [8.731, 9.562, 14.444], [3.311, 8.68, 18.441], [3.241, 1.43, 14.964]]}, "structure_after_r2SCAN": {"cell_angstrom": [10.5, 10.5, 28.0], "elements": "O Si O O Si Si O O O O O Si O Si O Si O O Si O O O O Si Si O Si O Si O Si O O O Si Si O O Si O O O Si O Si O Si Si Si O O O Si Si O O O Si O O O O O O O Si O O O O O O O O O Hf Hf O O O O O O O O Hf O O O O O O O Hf O O O O O O Hf Hf O O O O Hf O Hf Hf O O O Hf Hf O O O O Hf O O O Hf O Hf O O O Hf Hf Hf O Hf O Hf O Hf Hf Hf Hf O O Hf In Li Li In O O O O", "tags": "10000011001001100010110110111100101010111001000100110000111000100000101021221112222212211222121221111221111112211112122111212222222222111122111111111111", "positions_angstrom": [[8.359, 9.528, 9.923], [5.124, 1.172, 6.519], [5.323, 3.706, 8.857], [8.865, 1.651, 6.222], [7.66, 2.62, 6.741], [10.136, 1.412, 7.192], [7.608, 1.581, 12.658], [3.8, 0.355, 10.615], [8.237, 4.099, 6.488], [4.528, 6.225, 8.863], [0.308, 8.511, 12.536], [8.641, 9.618, 8.349], [7.549, 8.554, 5.497], [3.415, 0.913, 12.071], [2.676, 2.315, 11.864], [0.167, 6.698, 8.883], [8.772, 8.165, 7.647], [3.753, 8.69, 9.324], [2.838, 9.96, 9.674], [9.89, 0.076, 8.07], [10.184, 3.742, 10.953], [4.911, 1.139, 12.765], [0.75, 8.021, 8.087], [9.809, 7.451, 11.794], [3.432, 0.234, 15.684], [2.434, 0.303, 8.383], [7.294, 8.748, 10.872], [8.231, 7.855, 11.846], [3.051, 3.907, 11.891], [3.281, 4.334, 10.29], [5.025, 7.752, 8.908], [9.002, 6.321, 5.678], [6.196, 1.802, 10.556], [10.246, 2.674, 8.221], [1.0, 9.912, 12.046], [6.013, 2.256, 9.054], [6.562, 1.82, 15.102], [3.163, 4.462, 7.46], [0.06, 4.5, 12.286], [4.297, 4.084, 12.909], [6.472, 9.858, 11.702], [3.552, 1.296, 6.139], [1.809, 5.321, 7.157], [2.411, 10.35, 12.776], [9.44, 5.14, 6.707], [1.423, 5.681, 8.71], [2.34, 0.419, 6.773], [9.226, 4.855, 14.95], [8.935, 7.883, 6.038], [7.305, 10.165, 7.624], [1.466, 9.675, 10.499], [9.803, 3.975, 13.671], [4.047, 4.688, 8.852], [1.264, 8.144, 6.538], [5.156, 1.198, 8.157], [0.493, 4.634, 6.437], [6.226, 7.896, 10.0], [6.356, 0.95, 11.928], [10.412, 0.559, 12.341], [9.471, 5.82, 8.184], [0.996, 1.225, 6.367], [10.416, 8.448, 5.634], [10.059, 6.029, 12.4], [2.024, 6.709, 6.291], [6.22, 2.295, 6.029], [6.49, 9.203, 6.576], [7.465, 2.416, 8.345], [5.609, 8.139, 7.432], [10.235, 7.306, 10.255], [2.268, 9.375, 6.25], [1.699, 4.605, 12.454], [5.518, 10.246, 5.841], [4.382, 5.313, 22.394], [0.089, 9.812, 16.356], [6.867, 10.562, 20.626], [8.342, 3.562, 22.013], [1.826, 8.724, 16.924], [5.83, 8.563, 18.88], [8.136, 5.596, 18.085], [1.617, 3.559, 20.628], [4.384, 8.811, 22.391], [6.864, 3.563, 20.631], [9.589, 3.571, 20.426], [4.385, 1.812, 22.391], [2.954, 6.963, 16.761], [5.752, 5.313, 20.921], [4.342, 10.564, 20.434], [4.754, 0.324, 16.669], [10.405, 1.776, 15.161], [1.617, 7.059, 20.63], [1.942, 1.807, 22.441], [9.637, 1.814, 22.38], [7.895, 0.37, 17.645], [0.503, 5.31, 20.913], [6.072, 6.847, 17.015], [7.196, 8.814, 22.442], [1.941, 5.307, 22.443], [10.484, 1.823, 18.145], [3.012, 9.27, 15.271], [2.971, 5.434, 18.631], [3.879, 3.692, 18.352], [0.506, 8.808, 20.91], [4.338, 7.064, 20.435], [2.732, 2.073, 18.681], [0.579, 8.989, 18.768], [2.303, 3.801, 16.704], [3.771, 0.405, 18.528], [5.49, 5.208, 18.799], [7.441, 7.382, 18.453], [0.507, 1.808, 20.91], [7.197, 1.811, 22.441], [5.341, 1.776, 18.767], [8.63, 8.464, 17.393], [9.721, 10.343, 18.104], [6.637, 4.84, 16.892], [1.942, 8.81, 22.441], [2.281, 0.4, 16.941], [6.866, 7.062, 20.631], [1.619, 10.56, 20.625], [9.162, 1.02, 13.787], [9.122, 6.474, 14.799], [7.675, 4.483, 15.252], [9.635, 5.315, 22.387], [6.527, 1.54, 17.032], [9.637, 8.811, 22.382], [8.343, 7.06, 22.014], [4.337, 3.568, 20.436], [9.589, 7.063, 20.426], [7.195, 5.312, 22.444], [3.087, 3.558, 22.02], [8.343, 10.561, 22.011], [5.754, 1.812, 20.919], [9.592, 10.563, 20.426], [3.089, 10.558, 22.017], [0.542, 7.256, 16.332], [1.427, 5.569, 17.166], [5.034, 3.591, 16.589], [4.305, 7.073, 18.261], [3.089, 7.058, 22.02], [5.755, 8.813, 20.919], [1.219, 2.134, 16.508], [7.528, 3.149, 17.679], [0.374, 5.189, 18.783], [9.41, 8.269, 15.561], [9.359, 3.832, 18.291], [9.089, 2.929, 9.66], [0.837, 3.5, 9.486], [4.925, 2.83, 14.403], [10.219, 4.442, 16.242], [8.746, 9.742, 14.387], [3.275, 8.899, 18.391], [3.186, 1.64, 14.936]]}, "run_times": ["melt and quench of 2 cells with the learned potential PET-MAD, 64 runs (152 atoms): 3,425 to 6,943 s each on 4 vCPUs (AMD EPYC, Intel Xeon).", "r²SCAN relaxation, 128 runs (152 atoms): 103 to 882 s each on 16 vCPUs (AMD EPYC, Intel Xeon).", "HSE06 single point, 4 runs (152 atoms): 341 to 690 s each on 16 vCPUs (AMD EPYC, Intel Xeon)."]}